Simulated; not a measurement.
{"molecule": "TiCl3I", "what": "How trichloroiodotitanium ionises, takes up an electron and breaks into ions, in the gas", "formula": "Cl3ITi", "about": "Each species is calculated as one molecule in vacuum, in its lowest form found. Molecules are chosen to fill series, and some have never been made.", "series": ["The ions of MCl3I, in the gas", "The ions of TiCl3X, in the gas", "The ions of TiClₙI, in the gas", "The ions of TiCl₄₋ₙIₙ, in the gas", "Ions by the loss of Cl from MCl3I, in the gas", "Ions by the loss of Cl from TiCl3X, in the gas", "Ions by the loss of Cl from TiClₙI, in the gas", "Ions by the loss of I from MCl3I, in the gas", "Ions by the loss of X from TiCl3X, in the gas", "Ions by the loss of I from TiClₙI, in the gas"], "method": {"program": "PySCF 2.15.1, with density fitting. Our own code converges most of its orbitals, by direct minimisation, moves the atoms, and does some of its sums in a faster order.", "structures": "Relaxed in ωB97X-D3(BJ) and def2-TZVP (def2-SVP on C and H past 12 atoms), with core potentials beyond Kr, and with diffuse s and p functions for an anion. Differences of its forces gave the harmonic vibrations. Hirshfeld's charges and spins rest on spherical, spin-restricted Hartree–Fock atoms in their ground configurations, with fractional fillings.", "search": "A neutral's shapes, conformers and spins were searched with the learned potential OrbMol-v2, and then with DFT. Each ion was relaxed in its likely spins, first in def2-SVP, from the neutral's structure, from forms that the potential proposed and, with up to 8 atoms, from stretched and bent ones. It's the lowest form that any start reached, even if its bonds changed. Other isomers weren't searched for, and may lie lower.", "energies": "Differences of single points on those structures, with all electrons and scalar relativity (X2C), in x2c-TZVPPall with diffuse s, p and d functions (on H, x2c-TZVPall with a diffuse s). Each electronic state is the lowest found in ωB97X-D3(BJ), and the other methods start from it. Open shells are unrestricted, and so is a singlet where that was found to lower it. The main method is ωB97M-V, whose VV10 term is added after convergence, and B2GP-PLYP is a double hybrid. Each species has the spin that is lowest in ωB97M-V, unless all three other functionals put another lower. PBE0, and r²SCAN more so, tend to spread a hole or an extra electron too widely, which makes such ions too stable. An anion counts only if it holds its electron, in ωB97M-V and at its own structure, since the energy of one that doesn't depends on the basis.", "CCSD(T)": "On BHandHLYP's determinant of the same state, in x2c-QZVPPall with diffuse s to f functions (on H, x2c-TZVPPall with diffuse s and p). The empty orbitals are cut to the natural ones with fillings over about 10⁻⁴, and MP2 adds the rest. The valence is correlated, with the outer core of groups 1 to 12 and the filled d shell of groups 13 and 14. It isn't extrapolated to a complete basis.", "shared_terms": "Every method's value includes the same spin–orbit shift, from two-component X2C with Boettger's screening, in a split-valence basis, with 30% exact and 70% non-collinear Slater exchange, whose spin part is scaled where a transition metal's spin would otherwise change. In tests that scaling itself lowered a state by up to 0.14 eV (2% of an ionisation energy), and which states had it isn't recorded. The shift can also miss much of a degenerate level's lowering, which matters most in small radicals of heavy metals. Adiabatic values and thresholds are for 0 K, with the same unscaled zero-point energies. Vertical ones have none. An affinity is positive where the anion lies below the neutral.", "neutrals_whose_search_was_refined_in_PBE0-D3(BJ)_in_dft": ["TiCl3I", "TiCl2I", "TiCl3"]}, "checks_against_measurements": ["On 24 measured vertical ionisation energies of transition metals' compounds (d⁰ and d¹⁰ halides and oxides, metallocenes and two carbonyls), ωB97M-V is off by a mean of 0.22 eV (2.3%), which passes the limit of 5% that was set beforehand, as do its trends. Its mean signed error is -0.7%, and its largest is 0.64 eV. Its differences between related molecules are 32% off, and 27 of the 30 that are clearly not zero have the right sign. The other methods' mean errors are PBE0-D3(BJ) 3.5% on 24, r²SCAN-D4 4.2% on 24, B2GP-PLYP-D3(BJ) 4.2% on 24, CCSD(T) 1.6% on 16.", "On 23 measured adiabatic ionisation energies of transition metals' compounds (small oxides, carbonyls, Cp compounds and three monofluorides), ωB97M-V is off by a mean of 0.22 eV (2.9%), which passes the limit of 5% that was set beforehand, as do its trends. It had no case like this one, so this counts as unchecked.", "On 36 measured adiabatic electron affinities of transition metals' compounds (mostly oxides and carbonyls, with only two halides), ωB97M-V is off by a mean of 0.20 eV (9.8%), which passes the limit of 12% that was set beforehand, as do its trends. It had no case like this one, so this counts as unchecked.", "On 14 measured vertical detachment energies (two thirds of them of metal halides' closed-shell anions), ωB97M-V is off by a mean of 0.13 eV (2.7%), but that is too few to judge. It gave no value for 1 more. Its mean signed error is -2.0%, and its largest is 0.22 eV. Its differences between related molecules are 17% off, and 5 of the 5 that are clearly not zero have the right sign. The other methods' mean errors are PBE0-D3(BJ) 11.1% on 14, r²SCAN-D4 15.0% on 14, B2GP-PLYP-D3(BJ) 5.4% on 14, CCSD(T) 1.2% on 14.", "On 16 measured thresholds of dissociative ionisation (of halomethanes, three hydrides and three carbonyls), ωB97M-V is off by a mean of 0.25 eV (2.1%), which passes the limit of 3% that was set beforehand, as do its trends. It had no case like this one, so this counts as unchecked.", "Vertical affinities and the other thresholds have no check of their own."], "check_of_the_search": "120 of these molecules, of up to 25 atoms, were drawn at random and calculated again from other starts, with twice the search. Of 63 main-group ones, 59 kept their ionisation energies and adiabatic affinity within 0.05 eV (about 0.5% of an ionisation energy), and in 1 a value changed by over 0.2 eV or only one search found the ion. Of 57 with a transition metal, 54 kept their ionisation energies and adiabatic affinity within 0.05 eV (about 0.5% of an ionisation energy), and in none a value changed by over 0.2 eV or only one search found the ion.", "check_in_a_second_code": "Psi4 1.11 repeated ωB97M-V's single points for 56 small molecules drawn at random, from its own first guess and with no search for the electronic state. Of 99 adiabatic ionisation energies and affinities, 88 agree within 0.02 eV (about 0.2% of an ionisation energy, or 1% of an affinity), and 9 differ by over 0.1 eV. In 8 of those Psi4's total energies are the higher, as they would be if it stopped in a higher state. The median difference is 0.3 meV. ", "doubts": ["ωB97X-D3(BJ)'s bonds from iodine to heavy atoms are often 1 to 2% shorter than PBE0-D3(BJ)'s, and probably too short and stiff. We estimate that this lowers every method's vertical affinity and detachment energy by about 0.05 eV for each iodine, and by up to 0.3 eV (10 to 17%) in SnI4.", "Some of these results are doubtful; see the notes after them."], "ionisation": {"vertical_ionisation_energy": {"eV": {"ωB97M-V": 10.02, "PBE0-D3(BJ)": 10.01, "r²SCAN-D4": 9.93, "B2GP-PLYP-D3(BJ)": 10.05, "CCSD(T)": 10.09}, "agreement": "They agree on its sign, and span 0.16 eV (2% of ωB97M-V's).", "of_which_eV": {"spin–orbit": -0.28}}, "adiabatic_ionisation_energy": {"eV": {"ωB97M-V": 9.67, "PBE0-D3(BJ)": 9.71, "r²SCAN-D4": 9.71, "B2GP-PLYP-D3(BJ)": 9.74, "CCSD(T)": 9.76}, "agreement": "They agree on its sign, and span 0.09 eV (1% of ωB97M-V's).", "of_which_eV": {"zero-point": -0.01, "spin–orbit": -0.25}}, "the_ion's_relaxation_from_the_neutral's_structure_in_ωB97M-V_eV": -0.38, "the_orbital_that_is_emptied_in_ωB97M-V": {"percent_on": {"I 5p": 85, "Cl 3p": 10, "Ti 3d": 5}, "rms_radius_Å": 1.8, "without_that_electron_it_is_a": "doublet"}}, "attachment": {"vertical_electron_affinity": {"eV": {"ωB97M-V": 2.69, "PBE0-D3(BJ)": 2.44, "r²SCAN-D4": 2.04, "B2GP-PLYP-D3(BJ)": 2.13, "CCSD(T)": 2.29}, "agreement": "They agree on its sign, and span 0.65 eV (24% of ωB97M-V's).", "of_which_eV": {"spin–orbit": 0.0}}, "adiabatic_electron_affinity": {"eV": {"ωB97M-V": 3.25, "PBE0-D3(BJ)": 2.95, "r²SCAN-D4": 2.56, "B2GP-PLYP-D3(BJ)": 2.66, "CCSD(T)": 2.8}, "agreement": "They agree on its sign, and span 0.69 eV (21% of ωB97M-V's).", "of_which_eV": {"zero-point": 0.03, "spin–orbit": -0.01}}, "anion's_vertical_detachment_energy": {"eV": {"ωB97M-V": 3.6, "PBE0-D3(BJ)": 3.27, "r²SCAN-D4": 2.79, "B2GP-PLYP-D3(BJ)": 2.92, "CCSD(T)": 3.09}, "agreement": "They agree on its sign, and span 0.81 eV (22% of ωB97M-V's).", "of_which_eV": {"spin–orbit": -0.02}}, "the_ion's_relaxation_from_the_neutral's_structure_in_ωB97M-V_eV": -0.54, "the_extra_electron's_orbital_in_the_relaxed_anion_in_ωB97M-V": {"percent_on": {"Ti 3d": 72, "Cl 3p": 13, "I 5p": 6, "beyond the free atoms' filled and partly filled shells": 8}, "rms_radius_Å": 1.4, "without_that_electron_it_is_a": "singlet"}}, "breaking": {"a_threshold_is": "The least energy that an electron has to bring, for two parts at rest in their lowest forms. An ion can appear later than that, since no barrier or rate of breaking is calculated, and attachment happens only at the molecule's resonances, which aren't calculated either. A negative threshold means that the step gives out energy. To break a bond into neutrals or an ion pair, an electron usually has to excite the molecule first, which can take several eV more than the energy given. Only the breaks that are listed were calculated, and another, such as one within a ligand or the loss of H2 or HX, may need less.", "breaks": [{"parts": [{"species": "TiCl2I", "name": "dichloroiodotitanium", "spins": {"TiCl2I": "doublet", "TiCl2I⁺": "singlet", "TiCl2I⁻": "triplet"}, "in_ωB97M-V_eV": {"adiabatic ionisation energy": 8.97, "adiabatic electron affinity": 2.43}}, {"species": "Cl", "name": "chlorine atom", "spins": {"Cl": "doublet", "Cl⁺": "triplet", "Cl⁻": "singlet"}, "in_ωB97M-V_eV": {"adiabatic ionisation energy": 12.99, "adiabatic electron affinity": 3.59}}], "thresholds": [{"bond dissociation energy at 0 K": "TiCl3I → TiCl2I + Cl", "eV": {"ωB97M-V": 3.61, "PBE0-D3(BJ)": 3.8, "r²SCAN-D4": 4.16, "B2GP-PLYP-D3(BJ)": 4.1, "CCSD(T)": 4.0}, "agreement": "They agree on its sign, and span 0.55 eV (15% of ωB97M-V's).", "of_which_eV": {"zero-point": -0.05, "spin–orbit": -0.03}}, {"dissociative ionisation": "e⁻ + TiCl3I → TiCl2I⁺ + Cl + 2 e⁻", "eV": {"ωB97M-V": 12.57, "PBE0-D3(BJ)": 12.52, "r²SCAN-D4": 12.56, "B2GP-PLYP-D3(BJ)": 12.45, "CCSD(T)": 12.52}, "agreement": "They agree on its sign, and span 0.12 eV (1% of ωB97M-V's).", "of_which_eV": {"zero-point": -0.04, "spin–orbit": -0.06}, "dissociation_energy_of_TiCl3I⁺_into_these_in_ωB97M-V_eV": 2.9}, {"dissociative ionisation": "e⁻ + TiCl3I → TiCl2I + Cl⁺ + 2 e⁻", "eV": {"ωB97M-V": 16.59, "PBE0-D3(BJ)": 16.78, "r²SCAN-D4": 17.19, "B2GP-PLYP-D3(BJ)": 16.99, "CCSD(T)": 16.9}, "agreement": "They agree on its sign, and span 0.60 eV (4% of ωB97M-V's).", "of_which_eV": {"zero-point": -0.05, "spin–orbit": -0.01}, "dissociation_energy_of_TiCl3I⁺_into_these_in_ωB97M-V_eV": 6.92}, {"dissociative attachment": "e⁻ + TiCl3I → TiCl2I⁻ + Cl", "eV": {"ωB97M-V": 1.17, "PBE0-D3(BJ)": 1.55, "r²SCAN-D4": 2.11, "B2GP-PLYP-D3(BJ)": 1.92, "CCSD(T)": 1.83}, "agreement": "They agree on its sign, and span 0.94 eV (80% of ωB97M-V's).", "of_which_eV": {"zero-point": -0.07, "spin–orbit": -0.02}, "dissociation_energy_of_TiCl3I⁻_into_these_in_ωB97M-V_eV": 4.42}, {"dissociative attachment": "e⁻ + TiCl3I → TiCl2I + Cl⁻", "eV": {"ωB97M-V": 0.02, "PBE0-D3(BJ)": 0.28, "r²SCAN-D4": 0.59, "B2GP-PLYP-D3(BJ)": 0.59, "CCSD(T)": 0.48}, "agreement": "They leave its sign open, as one is within 0.05 eV of zero, and span 0.57 eV.", "of_which_eV": {"zero-point": -0.05, "spin–orbit": 0.01}, "dissociation_energy_of_TiCl3I⁻_into_these_in_ωB97M-V_eV": 3.27}, {"ion pair": "e⁻ + TiCl3I → TiCl2I⁺ + Cl⁻ + e⁻", "eV": {"ωB97M-V": 8.99, "PBE0-D3(BJ)": 9.0, "r²SCAN-D4": 8.99, "B2GP-PLYP-D3(BJ)": 8.95, "CCSD(T)": 9.0}, "agreement": "They agree on its sign, and span 0.05 eV (1% of ωB97M-V's).", "of_which_eV": {"zero-point": -0.04, "spin–orbit": -0.02}}]}, {"parts": [{"species": "TiCl3", "name": "titanium trichloride", "spins": {"TiCl3": "doublet", "TiCl3⁺": "singlet", "TiCl3⁻": "triplet"}, "in_ωB97M-V_eV": {"adiabatic ionisation energy": 9.18, "adiabatic electron affinity": 2.18}}, {"species": "I", "name": "iodine atom", "spins": {"I": "doublet", "I⁺": "triplet", "I⁻": "singlet"}, "in_ωB97M-V_eV": {"adiabatic ionisation energy": 10.32, "adiabatic electron affinity": 2.92}}], "thresholds": [{"bond dissociation energy at 0 K": "TiCl3I → TiCl3 + I", "eV": {"ωB97M-V": 2.02, "PBE0-D3(BJ)": 2.38, "r²SCAN-D4": 2.69, "B2GP-PLYP-D3(BJ)": 2.71, "CCSD(T)": 2.49}, "agreement": "They agree on its sign, and span 0.69 eV (34% of ωB97M-V's).", "of_which_eV": {"zero-point": -0.04, "spin–orbit": -0.28}}, {"dissociative ionisation": "e⁻ + TiCl3I → TiCl3⁺ + I + 2 e⁻", "eV": {"ωB97M-V": 11.2, "PBE0-D3(BJ)": 11.35, "r²SCAN-D4": 11.36, "B2GP-PLYP-D3(BJ)": 11.47, "CCSD(T)": 11.34}, "agreement": "They agree on its sign, and span 0.27 eV (2% of ωB97M-V's).", "of_which_eV": {"zero-point": -0.02, "spin–orbit": -0.28}, "dissociation_energy_of_TiCl3I⁺_into_these_in_ωB97M-V_eV": 1.53}, {"dissociative ionisation": "e⁻ + TiCl3I → TiCl3 + I⁺ + 2 e⁻", "eV": {"ωB97M-V": 12.35, "PBE0-D3(BJ)": 12.74, "r²SCAN-D4": 13.07, "B2GP-PLYP-D3(BJ)": 12.98, "CCSD(T)": 12.74}, "agreement": "They agree on its sign, and span 0.72 eV (6% of ωB97M-V's).", "of_which_eV": {"zero-point": -0.04, "spin–orbit": -0.49}, "dissociation_energy_of_TiCl3I⁺_into_these_in_ωB97M-V_eV": 2.68}, {"dissociative attachment": "e⁻ + TiCl3I → TiCl3⁻ + I", "eV": {"ωB97M-V": -0.16, "PBE0-D3(BJ)": 0.34, "r²SCAN-D4": 0.85, "B2GP-PLYP-D3(BJ)": 0.72, "CCSD(T)": 0.53}, "agreement": "They disagree on its sign, and span 1.01 eV (631% of ωB97M-V's).", "of_which_eV": {"zero-point": -0.07, "spin–orbit": -0.28}, "dissociation_energy_of_TiCl3I⁻_into_these_in_ωB97M-V_eV": 3.09}, {"dissociative attachment": "e⁻ + TiCl3I → TiCl3 + I⁻", "eV": {"ωB97M-V": -0.9, "PBE0-D3(BJ)": -0.59, "r²SCAN-D4": -0.31, "B2GP-PLYP-D3(BJ)": -0.2, "CCSD(T)": -0.45}, "agreement": "They agree on its sign, and span 0.70 eV (78% of ωB97M-V's).", "of_which_eV": {"zero-point": -0.04, "spin–orbit": 0.03}, "dissociation_energy_of_TiCl3I⁻_into_these_in_ωB97M-V_eV": 2.35}, {"ion pair": "e⁻ + TiCl3I → TiCl3⁺ + I⁻ + e⁻", "eV": {"ωB97M-V": 8.27, "PBE0-D3(BJ)": 8.38, "r²SCAN-D4": 8.35, "B2GP-PLYP-D3(BJ)": 8.56, "CCSD(T)": 8.41}, "agreement": "They agree on its sign, and span 0.29 eV (4% of ωB97M-V's).", "of_which_eV": {"zero-point": -0.02, "spin–orbit": 0.03}}]}], "notes": ["In ωB97M-V the lowest dissociative ionisation here is e⁻ + TiCl3I → TiCl3⁺ + I + 2 e⁻, at 11.20 eV. It's the lowest in the other methods too.", "In ωB97M-V the lowest dissociative attachment here is e⁻ + TiCl3I → TiCl3 + I⁻, at -0.90 eV. It's the lowest in the other methods too."]}, "structures": [{"species": "TiCl3I", "spin": "singlet", "in_ωB97X-D3(BJ)": {"parts": [{"part": "Ti", "count": 1, "Hirshfeld_charge_e": 0.36}, {"part": "Cl", "count": 3, "distances_Å": {"Ti–Cl": 2.156}, "Hirshfeld_charge_e": -0.11}, {"part": "I", "count": 1, "distances_Å": {"Ti–I": 2.497}, "Hirshfeld_charge_e": -0.03}], "angles_degrees": {"Cl–Ti–Cl": [110], "Cl–Ti–I": [109]}, "zero_point_energy_eV": 0.146, "harmonic_wavenumbers_cm⁻¹": "94 95 112 127 128 306 456 520 520", "atoms_Å": "Ti 0.000 0.000 0.000; Cl 0.125 1.502 1.541; Cl -0.484 -1.911 0.871; Cl -1.499 0.552 -1.448; I 2.210 -0.174 -1.149"}}, {"species": "TiCl3I⁺", "spin": "doublet", "⟨S²⟩_in_ωB97M-V": 0.75, "starts_relaxed": {"by the learned potential": 22, "by DFT": 9}, "in_ωB97X-D3(BJ)": {"parts": [{"part": "Ti", "count": 1, "Hirshfeld_charge_e": 0.47, "Hirshfeld_spin": -0.01}, {"part": "Cl", "count": 2, "distances_Å": {"Ti–Cl": 2.112}, "Hirshfeld_charge_e": 0.01, "Hirshfeld_spin": 0.01}, {"part": "Cl", "count": 1, "distances_Å": {"Ti–Cl": 2.127}, "Hirshfeld_charge_e": 0.01, "Hirshfeld_spin": 0.08}, {"part": "I", "count": 1, "distances_Å": {"Ti–I": 2.683}, "Hirshfeld_charge_e": 0.5, "Hirshfeld_spin": 0.92}], "angles_degrees": {"Cl–Ti–Cl": [114, 116], "Cl–Ti–I": [91, 108]}, "zero_point_energy_eV": 0.141, "harmonic_wavenumbers_cm⁻¹": "50 63 76 118 122 246 455 566 579", "atoms_Å": "Ti 0.000 0.000 0.000; Cl -1.531 -1.162 0.875; Cl 1.322 -1.088 -1.237; Cl -0.590 1.910 -0.727; I 1.432 1.118 1.974"}}, {"species": "TiCl3I⁻", "spin": "doublet", "⟨S²⟩_in_ωB97M-V": 0.75, "starts_relaxed": {"by the learned potential": 22, "by DFT": 9}, "in_ωB97X-D3(BJ)": {"parts": [{"part": "Ti", "count": 1, "Hirshfeld_charge_e": 0.22, "Hirshfeld_spin": 0.9}, {"part": "Cl", "count": 3, "distances_Å": {"Ti–Cl": 2.272}, "Hirshfeld_charge_e": -0.31, "Hirshfeld_spin": 0.03}, {"part": "I", "count": 1, "distances_Å": {"Ti–I": 2.638}, "Hirshfeld_charge_e": -0.32, "Hirshfeld_spin": 0.03}], "angles_degrees": {"Cl–Ti–Cl": [106, 112, 114], "Cl–Ti–I": [106, 109, 110]}, "zero_point_energy_eV": 0.115, "harmonic_wavenumbers_cm⁻¹": "40 76 88 92 113 247 369 396 434", "atoms_Å": "Ti 0.000 0.000 0.000; Cl 0.034 1.673 1.537; Cl -0.509 -2.003 0.924; Cl -1.461 0.669 -1.605; I 2.392 -0.281 -1.075"}}], "notes_on_the_results": {"doubts": ["ωB97M-V is 0.69 eV from CCSD(T) for e⁻ + TiCl3I → TiCl3⁻ + I (and over 0.35 eV for the vertical electron affinity, the adiabatic electron affinity, the anion's vertical detachment energy and 6 more thresholds), so the main value is unsure.", "CCSD(T) is unsure, since its triples move it by 1.11 eV for e⁻ + TiCl3I → TiCl2I⁻ + Cl (and over 0.6 eV for the vertical electron affinity, the adiabatic electron affinity, the anion's vertical detachment energy and 7 more thresholds).", "The spin–orbit shift, which is only rough for a transition metal's ions, is 0.49 eV for e⁻ + TiCl3I → TiCl3 + I⁺ + 2 e⁻."]}, "run_times": ["ωB97X-D3(BJ) relaxations of a neutral species, with its vibrations, and its single points in four functionals and with spin–orbit coupling, and its ions at that structure, its Hartree–Fock orbitals and its dipole in small fields, in PySCF (5 atoms): 451 s on 8 vCPUs (Intel Xeon).", "CCSD(T) in a quadruple-zeta basis, in PySCF, 18 runs (4 to 5 atoms): 82 to 3,016 s each on 16 vCPUs (AMD EPYC, Intel Xeon).", "search over the ions' shapes, conformers and spins, with the learned potential OrbMol-v2, 3 runs (4 to 5 atoms): 16 to 21 s each on 4 vCPUs (AMD EPYC, Intel Xeon).", "ωB97X-D3(BJ) relaxations of a cation, with its vibrations, and its single points in four functionals and with spin–orbit coupling, in PySCF (5 atoms): 836 s on 8 vCPUs (Intel Xeon).", "ωB97X-D3(BJ) relaxations of an anion, with its vibrations, and its single points in four functionals and with spin–orbit coupling, in PySCF (5 atoms): 940 s on 8 vCPUs (Intel Xeon).", "ωB97X-D3(BJ) relaxations of a neutral species, with its vibrations, and its single points in four functionals and with spin–orbit coupling, and its ions at that structure, its Hartree–Fock orbitals and its dipole in small fields, in PySCF, 4 runs (1 to 4 atoms): 20 to 858 s each on 4 vCPUs (AMD EPYC).", "ωB97X-D3(BJ) relaxations of a cation, with its vibrations, and its single points in four functionals and with spin–orbit coupling, in PySCF, 4 runs (1 to 4 atoms): 14 to 1,003 s each on 4 vCPUs (AMD EPYC).", "ωB97X-D3(BJ) relaxations of an anion, with its vibrations, and its single points in four functionals and with spin–orbit coupling, in PySCF, 4 runs (1 to 4 atoms): 13 to 1,806 s each on 4 vCPUs (AMD EPYC).", "CCSD(T) in a quadruple-zeta basis, in PySCF, 6 runs (1 atoms): 6 to 45 s each on 4 vCPUs (AMD EPYC)."]}